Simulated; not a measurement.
{"material": "amorphous SiO₂/largely crystalline HfO₂ with an oxide layer of 50% Ac and 50% Tl, at 3.6×10¹⁴ cations/cm²", "family": "thinner and thicker dipole layers between amorphous silica and largely crystalline hafnia", "design": {"dopant": "Ac", "codopant": "Tl", "share": 50, "cations": 4}, "added_cations_1e14_per_cm2": {"Ac": 1.81, "Tl": 1.81}, "method": "Learned potentials made this structure. NEP89 quenched the two films, and PET-MAD relaxed them, and then, with every mass set to 25 u, melted the middle of the stack at 5000 K, held it at 3200 K for 4.5 ps, cooled it to 1400 K in 9 ps and then to 100 K, and relaxed it. r²SCAN at 500 eV (PAW, Γ point, dipole correction) then relaxed it for up to 12 steps, towards 0.12 eV/Å. Atoms tagged 0 stayed where the potentials put them, and those tagged 2 moved as one body. The undoped stacks' and crystalline oxides' values were calculated beforehand in the DFT code, with the same PAW files. A threshold shift is the vacuum step of a blank, which is the same stack with a layer of HfO₂, less this stack's. The blank's layer has as many cations as this one. What HSE06 adds to the blank is taken from a blank with eight. No cell was tested for whether bonds still join the silica to the hafnia.", "check_against_measurements": "At this dose the method failed its check. With La, Al and Y, mean shifts from the blank were 0.165 V off, where predicting no shift gives 0.166, though the three came out in the measured order. From the stack with no layer, which wasn't the check's zero, they were 0.05 V off. The measured values were interpolated or scaled from other doses, and the other elements and quantities are unchecked at this one. No measured shift was compared for Ac. No measured shift was compared for Tl.", "limits": "There is no silicon channel, gate metal or fixed charge, and the layer was put at the interface by hand. The potentials have no explicit long-range electrostatics. PET-MAD's energies favour large dipoles more than r²SCAN's do, so it probably exaggerates differences between layers. The slab's free faces can set its gap. The melt's height is fixed by an assumed volume for each oxide, which the added thickness mostly repeats.", "note": "This is one small glass. Its step scatters from glass to glass by 0.6 to 1.2 V, depending on the layer, so only the mean of many is a prediction. A state's shares are as the DFT code divides it among the atoms, and another division would give other shares.", "zero_of_the_shifts": "The blank only adds HfO₂ to HfO₂, which should shift nothing, yet its vacuum step lies 0.21 ± 0.05 V from that of the stack with no layer, for an unknown cause. So the zero of these shifts is unsure by about that much, and those from the blank were mostly more negative than the measured ones.", "threshold_shift_of_all_cells_V": {"mean": -0.551, "standard_error": 0.073, "cells": 127, "mean_from_the_stack_with_no_layer": -0.332}, "r2SCAN": {"vacuum_step_hafnia_less_silica_eV": -0.273, "slab_gap_eV": 3.429, "highest_filled_state_shares": {"Si": 0.0, "O": 0.95, "Hf": 0.05, "Tl": 0.0, "Ac": 0.0}, "lowest_empty_state_shares": {"Si": 0.02, "O": 0.32, "Hf": 0.02, "Tl": 0.61, "Ac": 0.03}, "threshold_shift_V": -1.685, "largest_force_left_eV_per_angstrom": 0.109, "dopants": {"Ac": {"effective_coordination_number": 4.6, "oxygen_bond_angstrom": 2.476, "share_of_its_oxygens_on_Si": 0.44, "share_of_its_oxygens_on_Hf": 0.56}, "Tl": {"effective_coordination_number": 1.92, "oxygen_bond_angstrom": 2.449, "share_of_its_oxygens_on_Si": 0.5, "share_of_its_oxygens_on_Hf": 0.75}}, "Si_O_Si_bridges": 44, "oxygens_on_one_Si": 8, "O_O_bonds": 0}, "structure_from_the_learned_potentials": {"cell_angstrom": [10.5, 10.5, 28.0], "elements": "Si Si Si O Si O Si O O O O Si Si Si Si O O Si O Si Si O O Si O Si O O Si O O Si O Si O Si Si O Si Si Si O O O O O O O O Si O O O O Si O O O O O O O O O O O O O O O O O O Hf Hf O O O O O O O O O Hf O O O O O O O O Hf O O O Hf O Hf O O Hf O Hf Hf Hf O O O Hf O O Hf Hf O O Hf O O Hf Hf O O O Hf Hf O O Hf Hf O Hf O O O O Hf Hf O O Hf O O O O Tl O Ac O Ac Tl", "tags": "10111100011101110101110110100110100001000111000001010100100100000101011121111211211122212221211122121122112222222211222211212111121121211212122111111111", "positions_angstrom": [[2.676, 7.296, 12.216], [4.583, 10.281, 6.275], [4.614, 6.255, 10.599], [0.708, 0.292, 11.378], [0.861, 7.428, 14.386], [8.42, 3.806, 10.281], [7.96, 3.932, 8.661], [3.571, 0.845, 5.517], [2.392, 4.998, 7.779], [2.596, 3.898, 13.247], [5.847, 6.938, 9.811], [9.058, 8.053, 12.306], [2.43, 1.911, 6.034], [1.746, 9.89, 10.494], [4.329, 3.251, 10.579], [2.894, 0.428, 9.891], [4.439, 0.126, 7.878], [1.834, 4.302, 11.899], [9.932, 1.533, 7.534], [9.19, 3.477, 11.737], [9.595, 0.479, 11.336], [4.269, 6.98, 11.999], [4.771, 2.489, 9.056], [7.146, 6.702, 14.557], [5.055, 4.705, 10.74], [3.667, 1.329, 8.68], [3.284, 6.46, 9.721], [2.744, 3.464, 5.606], [8.448, 7.494, 6.832], [0.684, 8.714, 15.349], [4.452, 0.043, 16.862], [3.612, 7.319, 6.562], [1.832, 5.966, 11.821], [7.721, 10.218, 6.094], [0.664, 5.128, 5.913], [2.115, 6.365, 8.611], [6.062, 6.389, 8.301], [9.15, 1.83, 12.059], [2.249, 4.91, 6.154], [8.604, 1.15, 8.387], [9.87, 1.815, 5.93], [2.721, 3.606, 10.645], [0.746, 9.087, 9.487], [9.282, 7.653, 10.744], [9.361, 3.34, 5.592], [0.924, 1.578, 5.465], [7.606, 2.42, 8.202], [9.434, 7.773, 8.11], [8.337, 8.736, 5.792], [10.272, 7.764, 9.454], [4.711, 6.505, 7.44], [4.843, 2.364, 11.814], [7.852, 10.403, 7.706], [8.9, 9.748, 12.226], [9.651, 4.77, 6.336], [9.295, 4.494, 7.908], [0.7, 6.446, 9.347], [6.132, 10.405, 5.748], [3.072, 6.178, 5.506], [8.498, 4.028, 13.068], [4.128, 8.732, 5.976], [7.008, 7.414, 7.526], [8.808, 6.131, 6.002], [6.715, 4.896, 8.29], [2.352, 7.602, 7.572], [10.417, 7.751, 13.09], [8.712, 0.802, 5.35], [2.393, 7.577, 13.781], [2.51, 1.845, 7.661], [8.982, 0.596, 9.851], [7.82, 7.472, 13.151], [0.278, 3.864, 11.642], [8.614, 1.844, 22.576], [3.333, 7.202, 18.47], [8.29, 0.052, 18.536], [6.855, 8.066, 15.486], [4.391, 7.417, 16.826], [8.583, 3.595, 20.622], [8.159, 5.624, 15.245], [9.761, 1.991, 15.297], [0.929, 8.83, 22.65], [1.587, 6.81, 17.583], [7.178, 5.45, 18.588], [3.987, 5.295, 18.877], [4.738, 5.332, 21.106], [8.617, 8.836, 22.586], [8.581, 0.084, 20.63], [9.716, 8.89, 19.051], [5.858, 3.586, 20.81], [3.368, 1.837, 22.588], [8.586, 7.094, 20.62], [1.987, 1.873, 18.698], [0.613, 7.089, 20.821], [3.246, 3.481, 18.324], [7.013, 3.423, 16.775], [9.772, 5.352, 18.947], [3.369, 8.828, 22.576], [7.327, 7.086, 22.202], [4.248, 3.053, 16.572], [9.993, 5.34, 21.107], [9.497, 3.796, 16.92], [5.846, 5.829, 14.159], [7.322, 3.59, 22.202], [3.334, 7.066, 20.628], [8.351, 7.015, 18.598], [3.099, 0.161, 18.458], [9.994, 8.835, 21.119], [3.328, 0.089, 20.631], [3.329, 3.577, 20.622], [3.367, 5.323, 22.582], [9.994, 1.838, 21.114], [0.927, 1.838, 22.644], [0.924, 5.338, 22.64], [7.325, 0.088, 22.21], [5.687, 8.859, 17.063], [7.2, 8.706, 18.435], [0.606, 3.588, 20.824], [2.078, 0.084, 22.22], [6.178, 8.833, 22.634], [0.607, 0.085, 20.836], [8.168, 3.736, 18.502], [8.325, 3.541, 15.089], [6.172, 5.337, 22.631], [1.536, 3.839, 17.214], [8.614, 5.344, 22.573], [0.232, 5.491, 16.941], [5.826, 1.827, 17.182], [6.992, 0.146, 16.791], [7.193, 1.829, 18.736], [2.077, 7.08, 22.213], [0.492, 8.829, 17.41], [1.602, 0.249, 16.894], [4.737, 1.837, 21.112], [9.587, 7.254, 17.05], [6.175, 1.843, 22.635], [9.736, 1.829, 18.865], [4.569, 8.903, 18.961], [4.745, 8.832, 21.109], [0.407, 1.972, 17.251], [5.853, 0.087, 20.826], [9.602, 10.424, 17.018], [2.078, 3.584, 22.211], [5.859, 7.082, 20.811], [2.045, 8.957, 18.698], [0.611, 5.991, 15.036], [4.551, 1.846, 18.881], [5.438, 0.076, 11.506], [2.432, 8.735, 11.421], [8.442, 0.089, 14.862], [6.906, 2.072, 14.659], [4.761, 3.809, 14.154], [2.689, 10.428, 14.734]]}, "structure_after_r2SCAN": {"cell_angstrom": [10.5, 10.5, 28.0], "elements": "Si Si Si O Si O Si O O O O Si Si Si Si O O Si O Si Si O O Si O Si O O Si O O Si O Si O Si Si O Si Si Si O O O O O O O O Si O O O O Si O O O O O O O O O O O O O O O O O O Hf Hf O O O O O O O O O Hf O O O O O O O O Hf O O O Hf O Hf O O Hf O Hf Hf Hf O O O Hf O O Hf Hf O O Hf O O Hf Hf O O O Hf Hf O O Hf Hf O Hf O O O O Hf Hf O O Hf O O O O Tl O Ac O Ac Tl", "tags": "10111100011101110101110110100110100001000111000001010100100100000101011121111211211122212221211122121122112222222211222211212111121121211212122111111111", "positions_angstrom": [[2.73, 7.427, 12.144], [4.583, 10.281, 6.275], [4.63, 6.258, 10.585], [0.741, 0.407, 11.324], [1.004, 7.956, 14.24], [8.385, 3.875, 10.254], [7.96, 3.932, 8.661], [3.571, 0.845, 5.517], [2.392, 4.998, 7.779], [2.481, 3.934, 13.212], [5.858, 6.943, 9.802], [9.125, 8.361, 12.25], [2.43, 1.911, 6.034], [1.741, 9.97, 10.429], [4.305, 3.267, 10.564], [2.901, 0.502, 9.89], [4.439, 0.126, 7.878], [1.819, 4.417, 11.852], [9.932, 1.533, 7.534], [9.2, 3.696, 11.687], [9.646, 0.696, 11.326], [4.308, 7.011, 11.974], [4.771, 2.489, 9.056], [7.275, 7.204, 14.539], [5.067, 4.711, 10.784], [3.667, 1.329, 8.68], [3.303, 6.429, 9.702], [2.744, 3.464, 5.606], [8.448, 7.494, 6.832], [0.849, 9.305, 15.114], [4.504, 0.762, 16.605], [3.612, 7.319, 6.562], [1.873, 6.088, 11.847], [7.721, 10.218, 6.094], [0.664, 5.128, 5.913], [2.115, 6.365, 8.611], [6.062, 6.389, 8.301], [9.233, 2.053, 12.078], [2.249, 4.91, 6.154], [8.604, 1.15, 8.387], [9.87, 1.815, 5.93], [2.716, 3.712, 10.6], [0.737, 9.215, 9.392], [9.292, 7.879, 10.706], [9.361, 3.34, 5.592], [0.924, 1.578, 5.465], [7.606, 2.42, 8.202], [9.434, 7.773, 8.11], [8.337, 8.736, 5.792], [10.294, 7.872, 9.432], [4.711, 6.505, 7.44], [4.779, 2.378, 11.799], [7.852, 10.403, 7.706], [8.906, 10.025, 12.201], [9.651, 4.77, 6.336], [9.295, 4.494, 7.908], [0.724, 6.543, 9.379], [6.132, 10.405, 5.748], [3.072, 6.178, 5.506], [8.488, 4.377, 12.93], [4.128, 8.732, 5.976], [7.008, 7.414, 7.526], [8.808, 6.131, 6.002], [6.715, 4.896, 8.29], [2.352, 7.602, 7.572], [10.555, 8.143, 12.923], [8.712, 0.802, 5.35], [2.534, 7.955, 13.645], [2.51, 1.845, 7.661], [8.995, 0.726, 9.868], [7.883, 7.826, 13.08], [0.267, 4.074, 11.482], [8.648, 2.598, 22.335], [3.331, 7.923, 18.224], [8.354, 0.774, 18.299], [6.906, 8.588, 15.389], [4.301, 8.249, 16.552], [8.617, 4.349, 20.38], [8.453, 6.268, 15.19], [9.711, 2.702, 15.113], [0.963, 9.584, 22.408], [1.569, 7.501, 17.417], [7.188, 6.232, 18.379], [4.029, 6.035, 18.62], [4.772, 6.086, 20.865], [8.651, 9.59, 22.344], [8.615, 0.838, 20.388], [9.768, 9.632, 18.812], [5.892, 4.34, 20.568], [3.402, 2.591, 22.347], [8.62, 7.848, 20.379], [2.029, 2.585, 18.455], [0.647, 7.843, 20.579], [3.286, 4.206, 18.089], [6.978, 4.239, 16.621], [9.768, 6.098, 18.727], [3.403, 9.582, 22.335], [7.361, 7.84, 21.961], [4.249, 3.717, 16.35], [10.028, 6.094, 20.866], [9.516, 4.435, 16.786], [6.103, 6.159, 14.193], [7.356, 4.344, 21.961], [3.368, 7.82, 20.387], [8.379, 7.779, 18.366], [3.153, 0.899, 18.206], [10.028, 9.589, 20.878], [3.362, 0.843, 20.39], [3.363, 4.331, 20.381], [3.401, 6.077, 22.341], [10.028, 2.592, 20.873], [0.961, 2.592, 22.403], [0.958, 6.092, 22.399], [7.359, 0.842, 21.969], [5.709, 9.57, 16.885], [7.227, 9.438, 18.264], [0.64, 4.342, 20.582], [2.112, 0.838, 21.978], [6.212, 9.587, 22.392], [0.641, 0.839, 20.595], [8.15, 4.503, 18.314], [8.297, 4.213, 14.99], [6.207, 6.091, 22.39], [1.544, 4.569, 17.047], [8.648, 6.098, 22.332], [0.204, 6.178, 16.759], [5.899, 2.534, 16.913], [7.033, 0.8, 16.599], [7.255, 2.551, 18.475], [2.111, 7.834, 21.972], [0.544, 9.535, 17.17], [1.66, 0.971, 16.626], [4.771, 2.591, 20.87], [9.627, 8.005, 16.818], [6.209, 2.597, 22.394], [9.802, 2.493, 18.654], [4.611, 9.635, 18.72], [4.779, 9.586, 20.868], [0.442, 2.7, 17.042], [5.887, 0.841, 20.584], [9.655, 11.108, 16.756], [2.112, 4.338, 21.969], [5.893, 7.836, 20.57], [2.088, 9.697, 18.452], [0.742, 6.535, 14.891], [4.597, 2.579, 18.647], [5.2, 0.08, 11.839], [2.493, 8.784, 11.231], [8.448, 0.765, 14.644], [6.774, 2.708, 14.671], [4.765, 4.248, 13.976], [2.75, 11.079, 14.541]]}, "run_times": ["melt and quench of 2 cells with the learned potential PET-MAD, 64 runs (152 atoms): 2,760 to 8,044 s each on 4 vCPUs (AMD EPYC).", "r²SCAN relaxation, 127 runs (152 atoms): 263 to 1,882 s each on 16 vCPUs (AMD EPYC, Intel Xeon).", "HSE06 single point, 4 runs (152 atoms): 665 to 1,235 s each on 16 vCPUs (AMD EPYC, Intel Xeon)."]}